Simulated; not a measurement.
{"formula": "GeRuS", "space_group": "Pmn2_1", "property": "elastic stiffness", "method": {"name": "r²SCAN, from the stresses under strains of about 1% with the atoms relaxed, at 0 K", "program": "dft", "known_error": "In our tests of r²SCAN on semiconductors and insulators without moments, the bulk modulus was typically 6% from the measured one (167 crystals), and the shear modulus 4%, mostly too high (57)."}, "notes": ["The constants are the independent ones, in Voigt's notation, with x along a and y in the plane of a and b.", "The first three moduli are a polycrystal's, as Hill's means of Reuss's and Voigt's bounds, and they give the sound speeds and the Debye temperature. The hydrostatic bulk modulus is a single crystal's, in the limit of zero pressure. The minimum conductivity is Cahill's estimate of what vibrations alone would carry in the same solid fully disordered, at high temperature, and isn't the crystal's.", "An elastically stable crystal can still have unstable vibrations."], "structure": {"cell": {"a": 8.892, "b": 6.09, "c": 5.286}, "sites": [["Ge", "2a", 0, 0.1053, 0], ["Ge", "4b", 0.1599, 0.6051, 0.1683], ["Ru", "2a", 0, 0.7513, 0.811], ["Ru", "4b", 0.1678, 0.2412, 0.3454], ["S", "2a", 0, 0.3654, 0.657], ["S", "4b", 0.1737, 0.869, 0.5116]], "relaxed_in": "r²SCAN", "starting_structure": "a calculated one from the Alexandria database"}, "values": {"bulk_modulus_GPa": 153, "shear_modulus_GPa": 107, "young_modulus_GPa": 259, "poisson_ratio": 0.22, "elastically_stable": true, "elastic_constants_GPa": {"C11": 253, "C12": 47.9, "C13": 104, "C22": 341, "C23": 96.0, "C33": 297, "C44": 131, "C55": 131, "C66": 74.0}, "density_g_per_cm3": 7.16, "hydrostatic_bulk_modulus_GPa": 151, "bulk_modulus_bounds_GPa": [151, 154], "shear_modulus_bounds_GPa": [103, 110], "universal_anisotropy_index": 0.37, "bulk_over_shear_modulus": 1.43, "young_moduli_along_x_y_z_GPa": [215, 309, 236], "linear_compressibilities_along_x_y_z_per_TPa": [2.87, 2.05, 1.7], "longitudinal_sound_speed_km_per_s": 6.41, "transverse_sound_speed_km_per_s": 3.86, "mean_sound_speed_km_per_s": 4.27, "debye_temperature_K": 505, "minimum_lattice_thermal_conductivity_W_per_m_K": 1.2}, "ground_state": {"method": "r²SCAN", "program": "dft", "energy_above_hull_meV_per_atom": 0, "magnetic_order": "none"}, "notes_on_the_results": {"notes": ["The remaining notes are on the crystal's structure and ground state.", "At its size, the gap in r²SCAN is typically 20 to 40% too narrow, by our tests, and can be under half the real one."]}, "run_times": {"this_property": ["r²SCAN relaxation in a fixed cell for the elastic constants, 6 runs (18 atoms, 180 k-points, 5 steps): 48 to 67 s each on 16 vCPUs (AMD EPYC), summing to 5.5 min."]}}